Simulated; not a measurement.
{"formula": "La2Ni4Sn3Sb", "space_group": "P-4m2", "property": "electric field gradients and quadrupole couplings", "method": {"name": "r²SCAN", "program": "our DFT code", "known_error": "In our tests on 74 crystals, 83 quadrupole couplings of various elements lay typically 10% from the measured ones, and within 25% four times in five, though small ones can be far off."}, "notes": ["The gradients are for atoms at rest. Vzz is the tensor's principal value of largest size. A coupling is the size of eQVzz/h, for the isotope's tabulated quadrupole moment Q (Stone, IAEA, INDC(NDS)-0833, 2021). A site's number counts its element's sites in the structure's order.", "Spin–orbit coupling is left out, which can move the gradients at and beside Sn and Sb. In our tests it moved some heavy elements' by next to nothing, and Bi's in Bi₂Se₃ by over half."], "caution": "Some of these results are doubtful; see the notes after them.", "values": {"sites": {"La": {"Vzz_1e21_V_per_m2": 2.87, "asymmetry": 0.84, "isotope": "139La", "quadrupole_coupling_size_MHz": 14.3, "highest_NQR_line_MHz": 2.83}, "Ni1": {"Vzz_1e21_V_per_m2": 0.06, "asymmetry": 0.0, "isotope": "61Ni", "quadrupole_coupling_size_MHz": 0.22, "highest_NQR_line_MHz": 0.11}, "Ni2": {"Vzz_1e21_V_per_m2": -0.42, "asymmetry": 0.0, "isotope": "61Ni", "quadrupole_coupling_size_MHz": 1.65, "highest_NQR_line_MHz": 0.824}, "Ni3": {"Vzz_1e21_V_per_m2": -1.42, "asymmetry": 0.92, "isotope": "61Ni", "quadrupole_coupling_size_MHz": 5.56, "highest_NQR_line_MHz": 3.15}, "Sn1": {"Vzz_1e21_V_per_m2": -17.1, "asymmetry": 0.0}, "Sn2": {"Vzz_1e21_V_per_m2": 1.48, "asymmetry": 0.24}, "Sb": {"Vzz_1e21_V_per_m2": -17.5, "asymmetry": 0.0, "Vzz_axis": "along c", "isotope": "121Sb", "quadrupole_coupling_size_MHz": 230, "highest_NQR_line_MHz": 68.9}}}, "structure": {"cell": {"a": 4.495, "c": 10.065}, "sites": [["La", "2g", 0, 0.5, 0.2401], ["Ni", "1a", 0, 0, 0], ["Ni", "1b", 0.5, 0.5, 0], ["Ni", "2g", 0, 0.5, 0.6223], ["Sn", "1c", 0.5, 0.5, 0.5], ["Sn", "2g", 0, 0.5, 0.8766], ["Sb", "1d", 0, 0, 0.5]], "relaxed_in": "r²SCAN", "starting_structure": "a calculated one from the Alexandria database"}, "ground_state": {"method": "r²SCAN", "program": "our DFT code", "energy_above_hull_meV_per_atom": 55, "magnetic_order": "none"}, "notes_on_the_results": {"notes": ["By Löwdin's projections, Sb's p orbital along the axis of Vzz holds 1.30 electrons, and the two across it 1.10 each on average. These counts move charge from anions to cations, so they compare only between sites with like neighbours, and to about 0.03 electron. In our tests such counts followed large changes of a gradient, but not always those of about 10%.", "The gradient at Ni1, Ni2 and Ni3 is less sure than the known error says. In our repeats of gradients over 0.3 × 10²¹ V/m² that passed our other checks, our DFT code's and VASP's sizes differed by over a quarter at 17 of 48 sites of Ni and 12 of 44 of Ir, against 4% of all others.", "At La, Ni1, Ni2, Ni3, Sn1 and Sn2, a coarser mesh of k-points may change the gradient by up to a quarter, or by 0.04 × 10²¹ V/m² where it is small.", "Where the asymmetry is near 1, Vzz's sign and axis say little."]}, "run_times": {"this_property": ["Our DFT code, r²SCAN single point with electric field gradients, 2 runs (10 atoms): 27 s (968 k-points) and 41 s (1,960 k-points) on 16 vCPUs (AMD EPYC).", "Our DFT code, r²SCAN single point (10 atoms, 432 k-points): 67 s on 4 vCPUs (AMD EPYC).", "Together these used 23 vCPU-minutes."]}}